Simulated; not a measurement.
{"formula": "Dy3Rh3Ga8", "space_group": "Immm", "property": "plasma frequency and Fermi velocity", "method": {"name": "r²SCAN", "program": "Our DFT code and BoltzTraP2 26.3.1", "known_error": "In our tests on 28 metals, its plasma frequencies missed the measured ones by 13% in the median and were mostly too high, most of all in the magnets Fe and FeSn, at 1.7 and 2.6 times the measured."}, "notes": ["BoltzTraP2 interpolated the bands from 2576 irreducible k-points. The sums over the Fermi surface are at 300 K, without spin–orbit coupling. The plasma frequency is Drude's, unscreened. All electrons are taken to have one mean free path λ, which isn't calculated. Correlations that make electrons heavier are left out.", "The remaining notes are on the crystal's structure and ground state.", "Dy is calculated as trivalent, with its 4f electrons held in the core, so their moment and levels are left out. Its PAW file is pslibrary's, regenerated with an added f projector that was set by agreement with VASP."], "structure": {"cell": {"a": 4.164, "b": 9.712, "c": 12.258}, "sites": [["Dy", "2a", 0, 0, 0], ["Dy", "4i", 0, 0, 0.3297], ["Rh", "2d", 0.5, 0, 0.5], ["Rh", "4h", 0, 0.2221, 0.5], ["Ga", "8l", 0, 0.2825, 0.1226], ["Ga", "8l", 0, 0.3696, 0.3299]], "relaxed_in": "r²SCAN", "starting_structure": "a calculated one from the Materials Project"}, "values": {"plasma_frequency_eV": 3.11, "rms_fermi_velocity_1e5_m_per_s": 3.51, "resistivity_times_mean_free_path_1e-16_ohm_m2": 20.2, "lowest_plasma_frequency_eV": 2.29, "highest_plasma_frequency_eV": 3.58, "resistivity_times_mean_free_path_along_best_axis_1e-16_ohm_m2": 16.1, "resistivity_times_mean_free_path_along_worst_axis_1e-16_ohm_m2": 30.0}, "ground_state": {"method": "r²SCAN", "program": "our DFT code", "energy_above_hull_meV_per_atom": 37, "magnetic_order_without_4f_moments": "none"}, "notes_on_the_results": {"notes": ["The plasma frequency is 3.58 eV along b, 3.31 along a and 2.29 along c, with a root mean square of 3.11. On their own k-mesh, these sums have 0.53 states per eV and atom at the Fermi level.", "The resistivity times λ is 16.1 × 10⁻¹⁶ Ω m² along b, 18.9 along a and 30.0 along c, with a harmonic mean of 20.2."]}, "run_times": {"this_property": ["Our DFT code, r²SCAN single point with band energies, 10 runs (14 atoms, 192 k-points): from 13 s (bands at 60 k-points) to 67 s (bands at 1,288 k-points) on 16 vCPUs (AMD EPYC), summing to 5.7 min.", "BoltzTraP2, band interpolation and Boltzmann transport, 5 runs (14 atoms, 8 bands): from 4 s (60 irreducible k-points) to 47 s (2,576 irreducible k-points) on 4 vCPUs (AMD EPYC), summing to 69 s.", "Together these used 96 vCPU-minutes."]}}